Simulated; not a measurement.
{"formula": "Ba3YBi2O9", "space_group": "P-3m1", "property": "optical response and colour of a metal", "method": {"name": "r²SCAN", "program": "dft", "known_error": "In our tests on 21 metals, its reflectance near 633 nm missed the measured one by 4 percentage points in the median, but by 19 to 28 in copper, TiN and AuAl₂, and in an earlier test by 38 in VN."}, "notes": ["The spectrum is that of independent particles, without local fields or spin–orbit coupling. The free electrons' damping isn't calculated, but taken as 0.1 eV. The transitions between bands are smeared by 0.1 eV, and their lifetimes, which would smooth peaks and dips, are left out.", "A reflectance is a flat surface's at normal incidence, and the colour is that of its mirror reflection in daylight. They and ε are means over polarisations. The film is free-standing and has that mean ε, and the sunlight is AM1.5G. The sphere is far smaller than the wavelength, and a value for a range is a mean over photon energy.", "The lowest plasmon is taken as the first energy at which ε₁ rises through zero with an ε₂ under 2, or under 5 if that zero is sharp. The strongest peak of energy loss can lie far higher."], "caution": "The crystal's structure or ground state is in some doubt; see the notes after the results.", "values": {"unscreened_plasma_energy_of_free_electrons_eV": 1.91, "least_unscreened_plasma_energy_over_polarisations_eV": 0.83, "polarisation_of_plasmon_and_onset": "across c", "lowest_plasmon_eV": 0.98, "interband_onset_eV": 1.52, "width_of_clear_window_above_plasmon_eV": 0.54, "reflectance_percent": {"450 nm": 18, "550 nm": 15, "633 nm": 13, "650 nm": 13}, "permittivity_at_633_nm": {"ε1": 4.2, "ε2": 1.4}, "interband_ε2": {"0.5 eV": 0.0, "0.75 eV": 0.0, "1 eV": 0.0, "1.25 eV": 0.02, "1.5 eV": 0.86, "2 eV": 1.3, "3 eV": 2.3, "5 eV": 1.1}, "colour_CIELAB": {"L*": 46, "a*": -4, "b*": -6, "C*": 7}, "sunlight_absorbed_by_an_opaque_piece_percent": 81, "daylight_through_a_10_nm_film_percent": 83, "width_of_hyperbolic_range_eV": 0.53, "absorption_of_a_small_sphere_in_water_um2_per_um3": {"400 to 700 nm": 7.3, "700 to 1350 nm": 2.5}, "mean_interband_ε2_from_800_to_2500_nm": 0.12}, "structure": {"cell": {"a": 6.123, "c": 7.496}, "sites": [["Ba", "1a", 0, 0, 0], ["Ba", "2d", "1/3", "2/3", 0.3323], ["Y", "1b", 0, 0, 0.5], ["Bi", "2d", "1/3", "2/3", 0.8299], ["O", "3e", 0.5, 0, 0], ["O", "6i", 0.1701, 0.8299, 0.6709]], "relaxed_in": "r²SCAN", "starting_structure": "a calculated one from the Alexandria database"}, "ground_state": {"method": "r²SCAN", "program": "dft", "energy_above_hull_meV_per_atom": 31, "magnetic_order": "none"}, "notes_on_the_results": {"notes": ["The free electrons' plasma energy is 1.91 eV (2.3 across c and 0.8 along c). The plasmon is given for light polarised across c, where the crystal conducts best. With the transitions between bands, the lowest plasmon lies at 0.98 eV, where that polarisation's ε₁ rises through zero and ε₂, with the free electrons' part, is 0.54. By axis, the lowest plasmons are: 0.98 eV across c and 0.34 eV along c.", "Up to 8 eV, the mean ε₂ of the transitions between bands has local peaks of 1.9 at 1.8 eV, 2.8 at 2.8 eV, 2.6 at 4.6 eV and 5.7 at 7.0 eV. For light polarised across c, the ε₂ of the transitions between bands first reaches 1 at 1.52 eV. It stays under 1 from the plasmon up to 1.52 eV, which is a clear window of 0.54 eV.", "At 633 nm, by axis, ε is 3.2 + 1.1i across c and 6.3 + 1.9i along c. Depending on the polarisation, it reflects 9% across c and 20% along c, a contrast of 10 points by the unrounded values.", "Between 0.5 and 5 eV, a small sphere of it in water absorbs with its most prominent peak at 0.77 eV, where its cross-section for each volume is 48 μm² per μm³ and ε is −3.3 + 1.1i for the polarisation that absorbs most. The sphere's plasmon needs ε₁ near −3.5 and a small ε₂.", "From 0.39 eV to 0.92 eV the crystal is hyperbolic: ε₁ is negative for one polarisation and positive for another, and in both larger in size than ε₂. The loss matters least at 0.57 eV, where ε is −10 + 2.7i across c and 3.7 + 0.37i along c. Its lower end is set by the positive ε₁, and just beyond it ε is 1.2 + 1.2i along c. Its upper end is set by the negative ε₁, and just beyond it ε is −0.60 + 0.63i across c.", "The remaining notes are on the crystal's structure and ground state.", "By the formula's charges, its Bi has a partly filled s shell, so in the real crystal those ions may split into two valences and open a gap. In our tests BaBiO₃, SrBiO₃ and BiO₂ were metals with one Bi site, but had gaps in lower forms with two."]}, "run_times": {"this_property": ["r²SCAN single point with independent-particle optics (15 atoms, 288 k-points, 156 bands, k·p interpolation between the k-points): 99 s on 4 vCPUs (AMD EPYC)."]}}